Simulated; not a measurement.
{"formula": "MoS2", "space_group": "P6_3/mmc", "property": "point defect", "of": {"defect": "W on Mo's site"}, "method": {"name": "r²SCAN+rVV10 supercell at one k-point, searched from several starting structures in PBEsol, corrected for its size, and set against HSE06's band edges, with the energies of the states that are stable or nearly so from a larger supercell of 114 atoms", "program": "VASP 6.6.1, with our DFT code for the band edges and the permittivity, and pydefect 0.10.1 for the correction", "known_error": "This sort of defect wasn't checked systematically, but donors' levels deeper than 0.1 eV were 0.4 eV from measured ones on average, and anion vacancies' 0.6 eV; formation energies were 0.5 eV off for Schottky and Frenkel pairs, nearly all in halides, and a like calculation of neutral oxygen vacancies was 0.8 eV off; those tests had no larger supercell."}, "notes": ["Charges from +2 to 0 were calculated, in a supercell of 54 atoms whose images lie 9.5 Å apart. There, at one mean-value k-point, away from Γ, VASP relaxed nine defect structures with PBEsol, and then, with r²SCAN+rVV10, the best at each charge that the defect held. A relaxation stops, often at its first step in the second functional, once it is predicted to gain under 4 meV more in the first or 8 meV in the second, and that gain is counted. One that runs out of steps may have up to 50 meV left. The size correction (after Kumagai and Oba) uses a static permittivity of 5.8 to 14.8 by axis.", "Only the nearest neighbours are listed, so longer bonds may be left out."], "caution": "Some of these results are doubtful; see the notes after them.", "structure": {"cell": {"a": 3.173, "c": 12.435}, "sites": [["Mo", "2c", "1/3", "2/3", 0.25], ["S", "4f", "1/3", "2/3", 0.6249]], "relaxed_in": "r²SCAN+rVV10", "starting_structure": "a measured one from the Crystallography Open Database"}, "values": {"host_band_gap_eV": 1.47, "stable_charges": [0], "further_charges_may_be_stable": true, "transition_levels": [], "formation_energy_with_fermi_level_at_valence_band_top_eV": {"0": 0.02}, "formation_energy_with_fermi_level_in_mid_gap_eV": 0.02, "growth_for_these_energies": {"favours_the_defect": "most", "chemical_potentials_from_elements_at_0_K_eV": {"W": -2.75, "Mo": -2.97}, "in_equilibrium_with": ["solid WS₂ from the Materials Project"]}}, "ground_state": {"method": "r²SCAN+rVV10", "program": "our DFT code", "energy_above_hull_meV_per_atom": 0, "magnetic_order": "none"}, "notes_on_the_results": {"notes": ["Aligned by the mean electrostatic potential, HSE06's valence-band top lies 0.28 eV below r²SCAN+rVV10's, and its conduction-band bottom 0.18 eV above r²SCAN+rVV10's, whose gap is 1.02 eV with the supercell's settings. Unless it is said below, a deep level stays put while those edges move, so its depth changes by that edge's shift.", "With r²SCAN+rVV10, VASP also relaxed the states that are stable or nearly so in a larger supercell, of 114 atoms whose images lie 13.8 Å apart, and corrected them likewise. That changed their energies by −0.01 eV at 0. The results include those changes, while the structures and any other state's energy are the first cell's. Counting from the valence-band top, the first cell alone gave no level in the gap.", "The defect is neutral at every Fermi level, with no level in the gap.", "At a charge of 0, it has 6 S at 2.40 Å, where Mo had 6 S at 2.40 Å.", "Where W has a partly filled d or f shell, its levels are less sure, since r²SCAN misplaces such a shell. No run was made at a negative charge, since the search stops where PBEsol shows no level of the defect's own for more electrons, so such a state isn't ruled out.", "The remaining notes are on the crystal's structure and ground state.", "At its size, the gap in r²SCAN+rVV10 is typically 20 to 40% too narrow, by our tests, and can be under half the real one."]}, "run_times": {"this_property": ["Our DFT code, r²SCAN single point, 2 runs (6 atoms): 4 s (98 k-points) and 9 s (432 k-points) on 4 vCPUs (Intel Xeon).", "Our DFT code, r²SCAN single point with band energies, 4 runs (6 atoms): from 7 s (98 k-points, bands at 8 k-points) to 11 s (98 k-points, bands at 79 k-points) on 4 vCPUs (Intel Xeon), summing to 34 s.", "Our DFT code, HSE06 single point with band energies (6 atoms, 243 k-points, bands at 4 k-points): 47 s on 16 vCPUs (Intel Xeon).", "Our DFT code, r²SCAN DFPT Γ-point phonons, permittivity and Born charges with their ground state (6 atoms, 243 k-points, 243-point k-mesh for the density and further k-points of its own for the field's response): 12 s on 16 vCPUs (Intel Xeon).", "pydefect, finite-size charge corrections, 3 runs: 2 s each on 4 vCPUs (AMD EPYC), summing to 6 s.", "Its runs, timed or not, include those on the perfect crystal, and any on an element, but not those behind its hull of competing phases."]}}